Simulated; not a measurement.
{"formula": "Mo2MnB2", "space_group": "Immm", "property": "optical response and colour of a metal", "method": {"name": "r²SCAN", "program": "dft", "known_error": "In our tests on 21 metals, its reflectance near 633 nm missed the measured one by 4 percentage points in the median, but by 19 to 28 in copper, TiN and AuAl₂, and in an earlier test by 38 in VN."}, "notes": ["The spectrum is that of independent particles, without local fields or spin–orbit coupling. The free electrons' damping isn't calculated, but taken as 0.1 eV. The transitions between bands are smeared by 0.1 eV, and their lifetimes, which would smooth peaks and dips, are left out.", "A reflectance is a flat surface's at normal incidence, and the colour is that of its mirror reflection in daylight. They and ε are means over polarisations. The film is free-standing and has that mean ε, and the sunlight is AM1.5G. The sphere is far smaller than the wavelength, and a value for a range is a mean over photon energy.", "These are the figures of the magnetic order that is given, and can change much with that order. The plasma energy and colour can be far off if the moments are false.", "The lowest plasmon is taken as the first energy at which ε₁ rises through zero with an ε₂ under 2, or under 5 if that zero is sharp.", "The remaining notes are on the crystal's structure and ground state.", "r²SCAN can give a metal moments that are too large, or that the real one lacks, and can choose the wrong order."], "caution": "The crystal's structure or ground state is in some doubt; see the notes after the results.", "values": {"unscreened_plasma_energy_of_free_electrons_eV": 4.69, "least_unscreened_plasma_energy_over_polarisations_eV": 4.48, "polarisation_of_plasmon_and_onset": "none, as they are those of the mean ε", "lowest_plasmon_eV": null, "interband_onset_eV": null, "reflectance_percent": {"450 nm": 52, "550 nm": 54, "633 nm": 58, "650 nm": 58}, "permittivity_at_633_nm": {"ε1": 1.5, "ε2": 26}, "interband_ε2": {"0.5 eV": 58, "0.75 eV": 45, "1 eV": 34, "1.25 eV": 30, "1.5 eV": 32, "2 eV": 25, "3 eV": 20, "5 eV": 13}, "colour_CIELAB": {"L*": 79, "a*": 1, "b*": 3, "C*": 3}, "sunlight_absorbed_by_an_opaque_piece_percent": 41, "daylight_through_a_10_nm_film_percent": 19, "width_of_hyperbolic_range_eV": 0.0, "absorption_of_a_small_sphere_in_water_um2_per_um3": {"400 to 700 nm": 12, "700 to 1350 nm": 4.1}, "mean_interband_ε2_from_800_to_2500_nm": 38}, "structure": {"cell": {"a": 3.165, "b": 4.711, "c": 7.081}, "sites": [["Mo", "4i", 0, 0, 0.2966], ["Mn", "2b", 0, 0.5, 0.5], ["B", "4g", 0, 0.3074, 0]], "relaxed_in": "r²SCAN", "starting_structure": "a calculated one from the Open Quantum Materials Database"}, "ground_state": {"method": "r²SCAN", "program": "dft", "energy_above_hull_meV_per_atom": 70, "magnetic_order": "ferromagnetic"}, "notes_on_the_results": {"notes": ["The free electrons' plasma energy is 4.69 eV (4.5 along a, 4.9 along b and 4.7 along c). The mean ε₁ first rises through zero at 1.11 eV, but with an ε₂ of 33 that is too damped to count as a plasmon. The mean ε has no plasmon up to 24 eV.", "The mean ε₂ of the transitions between bands is already over 1 at 0.3 eV, the lowest energy that is looked at, so no onset is given.", "At 633 nm, by axis, ε is 6.2 + 28i along a, −2.4 + 23i along b and 0.63 + 28i along c. Depending on the polarisation, it reflects 56% along a, 58% along b and 59% along c, a contrast of 2 points by the unrounded values.", "The absorption of a small sphere of it in water has no strong, clear peak between 0.5 and 5 eV, but rises to 41 μm² per μm³ by 5 eV. The sphere's plasmon needs ε₁ near −3.5 and a small ε₂.", "From 3.07 eV to 4.65 eV, ε₁ is negative for one polarisation and positive for another, and that is the widest of several such stretches. But to count as hyperbolic it has to be larger in size than ε₂ in both, and no such range is 0.05 eV wide. Within that stretch it comes nearest at 4.07 eV, where ε is −2.8 + 17i along a, 2.8 + 17i along b and 1.3 + 15i along c.", "The remaining notes are on the crystal's structure and ground state.", "The crystal lies 70 meV per atom above another structure of this formula, one from the Materials Project in space group P4/mbm."]}, "run_times": {"this_property": ["r²SCAN single point with independent-particle optics (5 atoms, 2,048 k-points, 1,024-point k-mesh for the optics, 61 bands, k·p interpolation between the k-points, spin-polarised): 97 s on 4 vCPUs (AMD EPYC)."]}}